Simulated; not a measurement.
{"formula": "Ag4AsSe3", "space_group": "Cc", "property": "plasma frequency and Fermi velocity", "method": {"name": "r²SCAN", "program": "The DFT code and BoltzTraP2 26.3.1", "known_error": "In our tests on 28 metals, its plasma frequencies missed the measured ones by 13% in the median and were mostly too high, most of all in the magnets Fe and FeSn, at 1.7 and 2.6 times the measured."}, "notes": ["BoltzTraP2 interpolated the bands from 440 irreducible k-points. The sums over the Fermi surface are at 300 K, without spin–orbit coupling. The plasma frequency is Drude's, unscreened. All electrons are taken to have one mean free path λ, which isn't calculated. Correlations that make electrons heavier are left out.", "The remaining notes are on the crystal's structure and ground state.", "r²SCAN puts Cu's and Ag's filled d levels too high, so such a compound's gap is typically 0.6 to 1.1 eV too narrow, and can close."], "caution": "Some of these results are doubtful; see the notes after them.", "structure": {"cell": {"a": 13.379, "b": 6.366, "c": 8.858, "beta": 90.25}, "sites": [["Ag", "4a", 0, 0.1297, 0], ["Ag", "4a", 0.1058, 0.1299, 0.2764], ["Ag", "4a", 0.1257, 0.3259, 0.7228], ["Ag", "4a", 0.2747, 0.3151, 0.1234], ["As", "4a", 0.4013, 0.1652, 0.7208], ["Se", "4a", 0.0201, 0.4579, 0.4055], ["Se", "4a", 0.1889, 0.0398, 0.5398], ["Se", "4a", 0.3394, 0.4693, 0.8539]], "relaxed_in": "r²SCAN", "starting_structure": "a calculated one from the Alexandria database"}, "values": {"plasma_frequency_eV": 1.15, "rms_fermi_velocity_1e5_m_per_s": 2.7, "resistivity_times_mean_free_path_1e-16_ohm_m2": 104, "lowest_plasma_frequency_eV": 0.77, "highest_plasma_frequency_eV": 1.49, "resistivity_times_mean_free_path_along_best_axis_1e-16_ohm_m2": 68.7, "resistivity_times_mean_free_path_along_worst_axis_1e-16_ohm_m2": 206}, "ground_state": {"method": "r²SCAN", "program": "dft", "energy_above_hull_meV_per_atom": 90, "magnetic_order": "none"}, "notes_on_the_results": {"notes": ["The plasma frequency is 1.49 eV at 19° from [101], 1.09 at 4° from [10−1] and 0.77 along b, with a root mean square of 1.15. On their own k-mesh, these sums have 0.17 states per eV and atom at the Fermi level.", "The resistivity times λ is 68.7 × 10⁻¹⁶ Ω m² at 14° from [101], 107 at 9° from [10−1] and 206 along b, with a harmonic mean of 104.", "In this method it has few carriers, whose number rests on a slight overlap of the bands, so these figures are only rough.", "The remaining notes are on the crystal's structure and ground state.", "The crystal's relaxation moved far from the starting structure."]}, "run_times": {"this_property": ["r²SCAN single point with band energies, 5 runs (16 atoms, 144 k-points): from 26 s (bands at 69 k-points) to 99 s (bands at 320 k-points) on 16 vCPUs (AMD EPYC), summing to 6.0 min.", "BoltzTraP2, band interpolation and Boltzmann transport, 3 runs (16 atoms, 2 bands): from 2 s (164 irreducible k-points) to 3 s (440 irreducible k-points) on 4 vCPUs, summing to 8 s.", "Together these used 97 vCPU-minutes."]}}